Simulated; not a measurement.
{"formula": "SrMg8Ir4", "space_group": "I4/mmm", "property": "Bader charges", "method": {"name": "r²SCAN, with Bader's analysis of the density", "program": "our DFT code", "known_error": "In our tests on over 100 crystals, our DFT code's and VASP's mean charges of an element differed by 0.01 e in the median, and by about 0.3 e at most, in perchlorates, where our DFT code's match a calculation with all the electrons."}, "notes": ["A Bader charge is not an oxidation state: in a salt it's usually smaller, and in an alloy it also counts how the atoms share the space.", "Our own script averages the atoms' charges, and gives any maximum of the density on a bond between two like atoms of a non-metal or metalloid to those atoms.", "Electrons between the atoms, as in an electride, count as an atom's unless the density has a maximum there.", "The values leave out spin–orbit coupling."], "caution": "The crystal's structure or ground state is in some doubt; see the notes after the results.", "values": {"mean_charges_e": {"Sr": 1.28, "Mg": 1.42, "Ir": -3.17}, "mean_basin_volumes_Å3": {"Sr": 18.9, "Mg": 7.6, "Ir": 40.8}}, "structure": {"cell": {"a": 9.252, "c": 5.665}, "sites": [["Sr", "2a", 0, 0, 0], ["Mg", "8i", 0.3319, 0, 0], ["Mg", "8j", 0.2715, 0.5, 0], ["Ir", "8f", 0.25, 0.25, 0.25]], "relaxed_in": "r²SCAN", "starting_structure": "a calculated one from the Alexandria database"}, "ground_state": {"method": "r²SCAN", "program": "our DFT code", "energy_above_hull_meV_per_atom": 36, "magnetic_order": "antiferromagnetic", "kind_of_order_is_decided_in_this_method": false}, "notes_on_the_results": {"notes": ["The remaining notes are on the crystal's structure and ground state.", "The magnetic order is undecided, since the lowest states are too close to rank with confidence. Only some starts reach its moments, and DFT often gives such a metal moments that the real one lacks, so this one's may not be real.", "Spin–orbit coupling takes the ground state's largest spin moment from 0.20 to 0.10 μB."]}, "run_times": {"this_property": ["Our DFT code, r²SCAN single point with Bader charges (13 atoms, 360 k-points, spin-polarised): 55 s on 16 vCPUs (AMD EPYC)."]}}